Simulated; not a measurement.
{"material": "amorphous Y₀.₇Hf₀.₃O₁.₆₅ on monolayer MoSe₂", "family": "amorphous insulators on monolayer channels", "design": {"channel": "MoSe2", "host": "Y", "guest": "Hf", "share": 0.3, "nitrogen": 0}, "what": "one periodic stack of amorphous Y₀.₇Hf₀.₃O₁.₆₅ and monolayer MoSe₂, with two interfaces", "formula": "Hf13Mo12Y30H8O75Se24", "method": "A stack is periodic, with one perfect trigonal prismatic sheet of 12 formula units between the two faces of a film of the insulator. The film was melted and quenched alone by the learned potential PET-MAD, with every mass set to 25 u, and four hydrogens on each face, which extra anions balance (two H₂O in an oxide). Restraints kept it within 21 Å, the anions apart, and each hydrogen on an anion near its face. That potential, with D3's dispersion, laid the sheet on the film and set the stack's height. Then r²SCAN+rVV10 relaxed its atoms for up to about eight steps at Γ, and r²SCAN at one other k-point lined up the sheet and the film's middle by the potentials at their atoms. The insulator's edges are medians over 6 cells of the glass alone, which PET-MAD quenched and r²SCAN relaxed. They are from PBE0 with 1/ε∞ of exact exchange, in one snapshot of PET-MAD's zero-point and 300 K vibrations. The sheet is cut from the 2H crystal, as r²SCAN+rVV10 relaxes that. Its edges are the free sheet's in HSE06, each moved as spin–orbit coupling moves r²SCAN's. The code is our DFT code, but for the crystal, the spin–orbit shifts and the glass's ε∞, which are VASP's.", "check_against_measurements": {"summary": "This method failed its check, against 20 barriers for holes by photoemission on MoS₂ and WS₂ of one or more layers. A change of insulator was 1.31 eV off (root mean square), where 0.5 was allowed and predicting no change gives 1.28. The values were 1.0 eV off, and the worst, one each of TiO₂ and ZnO, 2.5 eV. Three changes of channel on silica were 0.95 eV off, against 0.57. Six conduction edges by internal photoemission were from 0.4 eV too low to 1.4 eV too high. These figures are from before hydrogen was tethered to the anions in the melt. The channel's gap, which the barrier for electrons subtracts, is unchecked, as are the density, the permittivity and the bonds.", "properties": {}}, "caveats": ["The barriers rest on the dipoles of the film's faces, which the potential and the assumed amount of hydrogen set, and the standard errors leave that out. The potential feels no long-range field, and nothing keeps a film unpolarised. So a stack's barriers are for the film's middle, between faces whose own can differ by 2 eV. An insulator that is grown on a sheet may meet it quite differently, and its screening of the sheet's gap isn't included.", "A stack has a gap if r²SCAN gives it over 0.3 eV at its one k-point. The others are averaged in, and the mean is unsound if they are the majority.", "By our own rule, a cell is partly crystallised if its cations' strongest Bragg peak is over half a perfect crystal's. Glassy ones have 0.15 to 0.4 of it, and some lie between.", "The hybrid's gaps of these glasses can miss those of real films by about 2 eV either way. Silica's is 9.9 eV against a measured 8.9 (Afanas'ev and Stesmans, 2000).", "The quick quench leaves defects in some films, such as molecules of water, or silicon with under four anions."], "this_stack": {"electron_barrier_ev": 3.01, "hole_barrier_ev": 1.082, "r2scan_gap_at_one_k_point_ev": 1.734}, "mean_of_all_stacks": {"electron_barrier_ev": 2.938, "hole_barrier_ev": 1.156, "percent_with_a_gap": 100.0}, "partly_crystallised": false, "strongest_bragg_peak_of_the_cations": 0.31, "closest_pair_across_without_hydrogen": {"atoms": "Se–O", "angstrom": 3.03}, "hydrogens_on_no_anion": 0, "oxygens_with_two_or_more_hydrogens": 0, "quench_ps": 14.4, "structure_from_learned_potential": {"lattice_angstrom": [[11.46, 0.0, 0.0], [-5.73, 9.924, 0.0], [0.0, 0.0, 24.808]], "sites_fractional": [["Mo", 0.157, 0.6581, 0.0527], ["Se", 0.8283, 0.3276, 0.9888], ["Se", 0.8253, 0.3252, 0.1211], ["Mo", 0.3243, 0.994, 0.0523], ["Se", 0.9905, 0.6582, 0.9867], ["Se", 0.9936, 0.6608, 0.121], ["Mo", 0.157, 0.1593, 0.0539], ["Se", 0.8244, 0.8256, 0.9867], ["Se", 0.8251, 0.8271, 0.1206], ["Mo", 0.325, 0.4937, 0.0536], ["Se", 0.9917, 0.16, 0.987], ["Se", 0.9905, 0.158, 0.1204], ["Mo", 0.4931, 0.8271, 0.0521], ["Se", 0.1586, 0.492, 0.9863], ["Se", 0.1597, 0.4946, 0.1206], ["Mo", 0.4915, 0.327, 0.0542], ["Se", 0.1544, 0.9916, 0.9873], ["Se", 0.1586, 0.9925, 0.1199], ["Mo", 0.6587, 0.661, 0.0541], ["Se", 0.3237, 0.3255, 0.9876], ["Se", 0.3246, 0.327, 0.1206], ["Mo", 0.8244, 0.9927, 0.0533], ["Se", 0.4921, 0.6587, 0.9864], ["Se", 0.4918, 0.662, 0.1196], ["Mo", 0.6589, 0.1594, 0.0536], ["Se", 0.3241, 0.8263, 0.9856], ["Se", 0.3248, 0.8269, 0.1169], ["Mo", 0.8276, 0.494, 0.055], ["Se", 0.4932, 0.1623, 0.9867], ["Se", 0.4906, 0.1587, 0.12], ["Mo", 0.9905, 0.8247, 0.0537], ["Se", 0.662, 0.4944, 0.9893], ["Se", 0.6584, 0.4937, 0.121], ["Mo", 0.9939, 0.3267, 0.0543], ["Se", 0.66, 0.9949, 0.9859], ["Se", 0.6571, 0.9922, 0.1198], ["O", 0.115, 0.246, 0.5453], ["O", 0.673, 0.4784, 0.7934], ["O", 0.8293, 0.6353, 0.4124], ["Y", 0.503, 0.5306, 0.3959], ["O", 0.0885, 0.5424, 0.6445], ["Y", 0.8841, 0.3769, 0.6785], ["O", 0.7011, 0.3522, 0.8798], ["Hf", 0.9903, 0.8072, 0.383], ["Y", 0.7587, 0.4319, 0.4445], ["O", 0.9273, 0.6475, 0.8486], ["O", 0.7027, 0.9845, 0.5671], ["Y", 0.7345, 0.5762, 0.7037], ["O", 0.1251, 0.9641, 0.3285], ["O", 0.1262, 0.0072, 0.7598], ["O", 0.0956, 0.2099, 0.3603], ["Y", 0.5127, 0.8099, 0.5032], ["Y", 0.3991, 0.9544, 0.7385], ["Hf", 0.6926, 0.376, 0.5686], ["Y", 0.2059, 0.3717, 0.4728], ["Hf", 0.8335, 0.4688, 0.8167], ["O", 0.4126, 0.1403, 0.7079], ["O", 0.5436, 0.3603, 0.421], ["Y", 0.2492, 0.8907, 0.4906], ["Y", 0.777, 0.7233, 0.4888], ["O", 0.9557, 0.9923, 0.6504], ["Y", 0.6782, 0.8851, 0.3757], ["O", 0.4985, 0.9055, 0.3444], ["O", 0.617, 0.7103, 0.5466], ["Hf", 0.7033, 0.1058, 0.782], ["O", 0.3792, 0.0788, 0.4449], ["O", 0.244, 0.204, 0.452], ["O", 0.8918, 0.2215, 0.6302], ["O", 0.2262, 0.8728, 0.6579], ["O", 0.3304, 0.7669, 0.4517], ["O", 0.1538, 0.3565, 0.8457], ["O", 0.9348, 0.7534, 0.681], ["O", 0.4857, 0.3152, 0.5724], ["O", 0.3746, 0.5383, 0.7463], ["O", 0.3807, 0.8579, 0.2426], ["O", 0.13, 0.7455, 0.3787], ["Hf", 0.321, 0.792, 0.6102], ["O", 0.9129, 0.873, 0.8284], ["Y", 0.7536, 0.8341, 0.6104], ["O", 0.3381, 0.7104, 0.6871], ["O", 0.6225, 0.737, 0.4417], ["O", 0.3663, 0.5653, 0.244], ["O", 0.6123, 0.247, 0.4966], ["Y", 0.1002, 0.877, 0.8329], ["O", 0.2903, 0.0622, 0.8682], ["O", 0.0459, 0.8855, 0.4538], ["O", 0.3663, 0.2986, 0.7891], ["O", 0.7671, 0.459, 0.6398], ["O", 0.7238, 0.7316, 0.7544], ["O", 0.8886, 0.5249, 0.7392], ["O", 0.4821, 0.9615, 0.6534], ["Hf", 0.6877, 0.0659, 0.6391], ["Y", 0.9778, 0.0487, 0.3059], ["Hf", 0.2614, 0.1748, 0.7273], ["O", 0.2711, 0.42, 0.6335], ["O", 0.6656, 0.8851, 0.262], ["Y", 0.0847, 0.6955, 0.7095], ["O", 0.2287, 0.0379, 0.5467], ["O", 0.0978, 0.2383, 0.2536], ["Y", 0.0642, 0.0613, 0.5006], ["O", 0.8633, 0.3893, 0.5325], ["O", 0.5555, 0.6856, 0.3346], ["Y", 0.7343, 0.6835, 0.8385], ["O", 0.9475, 0.1754, 0.4608], ["Y", 0.7639, 0.1595, 0.5077], ["Hf", 0.2329, 0.5062, 0.6931], ["Y", 0.5515, 0.0956, 0.398], ["Y", 0.9053, 0.9337, 0.7397], ["O", 0.8257, 0.0936, 0.3394], ["Y", 0.406, 0.1102, 0.6172], ["Y", 0.0811, 0.2097, 0.6298], ["O", 0.5466, 0.123, 0.8049], ["O", 0.8778, 0.0909, 0.7808], ["Y", 0.2236, 0.4179, 0.3132], ["Y", 0.4563, 0.5195, 0.5818], ["O", 0.1093, 0.5003, 0.4699], ["Hf", 0.4652, 0.7505, 0.2858], ["O", 0.859, 0.2999, 0.8116], ["Y", 0.3629, 0.4694, 0.8272], ["O", 0.2252, 0.1322, 0.6465], ["O", 0.3062, 0.512, 0.4036], ["O", 0.637, 0.191, 0.5997], ["O", 0.7731, 0.2633, 0.411], ["O", 0.3764, 0.3709, 0.3354], ["O", 0.5594, 0.911, 0.772], ["Y", 0.2932, 0.8866, 0.3181], ["Hf", 0.4335, 0.2612, 0.4877], ["O", 0.5167, 0.4577, 0.8793], ["O", 0.4146, 0.4384, 0.4961], ["Hf", 0.0286, 0.2872, 0.7875], ["Y", 0.2921, 0.1714, 0.3672], ["Y", 0.491, 0.2563, 0.8411], ["Y", 0.0775, 0.5326, 0.5529], ["O", 0.8678, 0.8784, 0.3616], ["O", 0.7171, 0.179, 0.7108], ["O", 0.6344, 0.9939, 0.4512], ["O", 0.2819, 0.6606, 0.324], ["O", 0.068, 0.4478, 0.741], ["O", 0.1345, 0.2632, 0.7231], ["O", 0.1418, 0.7424, 0.5617], ["Y", 0.075, 0.9075, 0.6158], ["Hf", 0.2016, 0.6153, 0.4019], ["O", 0.916, 0.8752, 0.5494], ["Y", 0.5453, 0.7406, 0.7256], ["O", 0.7261, 0.5287, 0.5174], ["O", 0.2037, 0.8108, 0.7768], ["O", 0.4118, 0.9245, 0.5506], ["O", 0.6034, 0.6306, 0.653], ["O", 0.7026, 0.9183, 0.6799], ["O", 0.3418, 0.6498, 0.5673], ["O", 0.5366, 0.6917, 0.8374], ["O", 0.4162, 0.0934, 0.3355], ["Hf", 0.9342, 0.2446, 0.3877], ["O", 0.0552, 0.4311, 0.3607], ["H", 0.676, 0.9698, 0.2505], ["H", 0.0995, 0.2497, 0.2152], ["H", 0.3467, 0.8365, 0.2063], ["H", 0.4195, 0.5326, 0.2267], ["H", 0.2917, 0.0512, 0.9067], ["H", 0.7287, 0.2946, 0.8969], ["H", 0.511, 0.4642, 0.9178], ["H", 0.5345, 0.7747, 0.8334]]}, "structure_after_r2scan": {"lattice_angstrom": [[11.46, 0.0, 0.0], [-5.73, 9.924, 0.0], [0.0, 0.0, 24.808]], "sites_fractional": [["Mo", 0.0991, 0.5531, 0.0526], ["Se", 0.7669, 0.2198, 0.9866], ["Se", 0.7669, 0.2197, 0.1205], ["Mo", 0.266, 0.8868, 0.0523], ["Se", 0.9322, 0.5515, 0.9853], ["Se", 0.9336, 0.555, 0.1197], ["Mo", 0.0999, 0.0538, 0.052], ["Se", 0.7657, 0.7202, 0.9847], ["Se", 0.7669, 0.7202, 0.1188], ["Mo", 0.2651, 0.386, 0.0531], ["Se", 0.9331, 0.0544, 0.9852], ["Se", 0.9332, 0.0525, 0.1197], ["Mo", 0.4332, 0.7219, 0.0529], ["Se", 0.099, 0.3862, 0.9857], ["Se", 0.0997, 0.3873, 0.1201], ["Mo", 0.4322, 0.2201, 0.0535], ["Se", 0.1002, 0.8872, 0.9845], ["Se", 0.099, 0.8863, 0.1189], ["Mo", 0.5995, 0.5531, 0.0523], ["Se", 0.2674, 0.2218, 0.9855], ["Se", 0.2648, 0.2192, 0.1202], ["Mo", 0.766, 0.8872, 0.0522], ["Se", 0.4299, 0.5542, 0.9866], ["Se", 0.4338, 0.554, 0.119], ["Mo", 0.6001, 0.053, 0.0533], ["Se", 0.2661, 0.7202, 0.9854], ["Se", 0.2652, 0.7201, 0.1192], ["Mo", 0.7669, 0.3867, 0.0535], ["Se", 0.4346, 0.0543, 0.9865], ["Se", 0.4325, 0.053, 0.12], ["Mo", 0.9332, 0.7199, 0.0516], ["Se", 0.6001, 0.3844, 0.9874], ["Se", 0.5996, 0.3875, 0.1203], ["Mo", 0.9336, 0.22, 0.0531], ["Se", 0.5994, 0.8875, 0.9854], ["Se", 0.6002, 0.8868, 0.1203], ["O", 0.135, 0.284, 0.5457], ["O", 0.6904, 0.5036, 0.7939], ["O", 0.8434, 0.665, 0.4114], ["Y", 0.5222, 0.564, 0.3966], ["O", 0.1037, 0.5688, 0.6459], ["Y", 0.8981, 0.4058, 0.679], ["O", 0.7233, 0.3778, 0.88], ["Hf", 0.0034, 0.8387, 0.383], ["Y", 0.7717, 0.4612, 0.4438], ["O", 0.9447, 0.6767, 0.8495], ["O", 0.7181, 0.0155, 0.5667], ["Y", 0.751, 0.6075, 0.7038], ["O", 0.1453, 0.999, 0.3303], ["O", 0.1392, 0.0388, 0.7603], ["O", 0.1164, 0.2466, 0.3626], ["Y", 0.5333, 0.8431, 0.5033], ["Y", 0.4159, 0.9799, 0.7392], ["Hf", 0.7082, 0.4072, 0.5686], ["Y", 0.2209, 0.4002, 0.4702], ["Hf", 0.8541, 0.4991, 0.8165], ["O", 0.428, 0.1672, 0.7104], ["O", 0.5558, 0.3862, 0.4201], ["Y", 0.2625, 0.9193, 0.4909], ["Y", 0.7977, 0.7558, 0.4886], ["O", 0.9753, 0.0275, 0.6501], ["Y", 0.6963, 0.9177, 0.3746], ["O", 0.5147, 0.939, 0.3437], ["O", 0.6369, 0.7418, 0.5454], ["Hf", 0.7225, 0.1316, 0.7817], ["O", 0.3924, 0.107, 0.445], ["O", 0.2585, 0.2311, 0.4531], ["O", 0.9094, 0.2528, 0.6306], ["O", 0.2433, 0.9038, 0.6581], ["O", 0.352, 0.8024, 0.4524], ["O", 0.1717, 0.3877, 0.8466], ["O", 0.9505, 0.7874, 0.6836], ["O", 0.5016, 0.3453, 0.5724], ["O", 0.3925, 0.5759, 0.7499], ["O", 0.3798, 0.8823, 0.2409], ["O", 0.1492, 0.784, 0.3839], ["Hf", 0.3382, 0.8227, 0.6095], ["O", 0.9257, 0.8994, 0.8279], ["Y", 0.7723, 0.8673, 0.609], ["O", 0.3508, 0.7408, 0.688], ["O", 0.6435, 0.7709, 0.4408], ["O", 0.3739, 0.5994, 0.2438], ["O", 0.6273, 0.2769, 0.4966], ["Y", 0.1151, 0.9075, 0.8324], ["O", 0.3148, 0.0872, 0.8665], ["O", 0.0482, 0.915, 0.4542], ["O", 0.383, 0.3302, 0.7894], ["O", 0.7854, 0.4921, 0.6394], ["O", 0.7319, 0.7567, 0.7555], ["O", 0.9058, 0.5567, 0.7392], ["O", 0.5002, 0.9902, 0.6539], ["Hf", 0.705, 0.0975, 0.6391], ["Y", 0.0032, 0.0863, 0.3067], ["Hf", 0.2776, 0.204, 0.7279], ["O", 0.2923, 0.4567, 0.6348], ["O", 0.6725, 0.9179, 0.2594], ["Y", 0.1022, 0.7256, 0.7093], ["O", 0.2425, 0.0669, 0.5474], ["O", 0.1171, 0.2749, 0.2544], ["Y", 0.0805, 0.0937, 0.5025], ["O", 0.8783, 0.4195, 0.5322], ["O", 0.5661, 0.7176, 0.3342], ["Y", 0.749, 0.7097, 0.8388], ["O", 0.9649, 0.2068, 0.4612], ["Y", 0.7798, 0.1914, 0.5075], ["Hf", 0.2486, 0.5353, 0.6958], ["Y", 0.5659, 0.1255, 0.3992], ["Y", 0.9176, 0.9591, 0.7386], ["O", 0.8465, 0.126, 0.3387], ["Y", 0.4222, 0.1383, 0.6176], ["Y", 0.1017, 0.2456, 0.6303], ["O", 0.566, 0.1465, 0.8066], ["O", 0.8987, 0.1215, 0.7796], ["Y", 0.2411, 0.454, 0.3152], ["Y", 0.4735, 0.5519, 0.5807], ["O", 0.1302, 0.5342, 0.4715], ["Hf", 0.4776, 0.7855, 0.2867], ["O", 0.8758, 0.3273, 0.8117], ["Y", 0.3819, 0.5006, 0.8293], ["O", 0.2441, 0.1651, 0.6473], ["O", 0.3257, 0.5481, 0.4035], ["O", 0.6544, 0.2235, 0.6006], ["O", 0.789, 0.2924, 0.4121], ["O", 0.3946, 0.4062, 0.3358], ["O", 0.5783, 0.9363, 0.7717], ["Y", 0.3059, 0.9198, 0.3196], ["Hf", 0.4485, 0.2908, 0.4883], ["O", 0.5355, 0.48, 0.8804], ["O", 0.4306, 0.4684, 0.4946], ["Hf", 0.0471, 0.318, 0.7881], ["Y", 0.3149, 0.2075, 0.3682], ["Y", 0.5153, 0.2897, 0.8367], ["Y", 0.091, 0.5553, 0.5546], ["O", 0.8821, 0.9061, 0.3562], ["O", 0.7321, 0.2073, 0.7113], ["O", 0.6532, 0.0253, 0.4505], ["O", 0.2937, 0.6963, 0.3253], ["O", 0.0828, 0.4788, 0.743], ["O", 0.1577, 0.3023, 0.7232], ["O", 0.16, 0.7675, 0.5617], ["Y", 0.0924, 0.941, 0.6174], ["Hf", 0.2206, 0.6509, 0.4039], ["O", 0.9351, 0.9044, 0.5509], ["Y", 0.5611, 0.7712, 0.7208], ["O", 0.7399, 0.5579, 0.5163], ["O", 0.2181, 0.8401, 0.777], ["O", 0.426, 0.9602, 0.5515], ["O", 0.6211, 0.6636, 0.6522], ["O", 0.725, 0.9516, 0.6795], ["O", 0.3689, 0.687, 0.5679], ["O", 0.5551, 0.7181, 0.8494], ["O", 0.4346, 0.127, 0.3354], ["Hf", 0.9506, 0.2758, 0.3883], ["O", 0.0717, 0.4638, 0.3631], ["H", 0.69, 0.0073, 0.2511], ["H", 0.1197, 0.2956, 0.2167], ["H", 0.3205, 0.8192, 0.2142], ["H", 0.4268, 0.5654, 0.2271], ["H", 0.3566, 0.0474, 0.8878], ["H", 0.7485, 0.3116, 0.8892], ["H", 0.5327, 0.4938, 0.9185], ["H", 0.5537, 0.7981, 0.8378]]}, "definitions": "The barrier for holes is the channel's valence edge less the insulator's, and that for electrons is the insulator's conduction edge less the channel's. By our own rule, the glass's valence edge passes over one filled level for every 20 anions, which in oxides usually puts it 0.2 to 0.7 eV under the highest, and with nitrogen can put it further. Its conduction edge passes over up to as many empty levels that are spread over fewer than ten atoms.", "run_times": ["r²SCAN and HSE06 on the channel in our DFT code, 2 runs (3 to 12 atoms): 10 to 58 s each on 16 vCPUs (AMD EPYC).", "melt, quench and vibrations of the glass with PET-MAD, 6 runs (98 atoms): 1,055 to 2,148 s each on 4 vCPUs (AMD EPYC, Intel Xeon).", "r²SCAN relaxation of the glass in our DFT code, 6 runs (98 atoms): 150 to 453 s each on 16 vCPUs (AMD EPYC, Intel Xeon).", "levels of the glass in our DFT code, once with HSE06 and twice with dielectric-dependent PBE0, 6 runs (98 atoms): 297 to 705 s each on 16 vCPUs (AMD EPYC, Intel Xeon).", "melt and quench of the film with PET-MAD, 16 runs (126 atoms): 687 to 2,467 s each on 4 vCPUs (AMD EPYC, Intel Xeon).", "relaxation of the sheet on the film with PET-MAD and D3, 16 runs (162 atoms): 299 to 613 s each on 4 vCPUs (AMD EPYC, Intel Xeon).", "r²SCAN+rVV10 relaxation of the stack in our DFT code, 16 runs (162 atoms): 86 to 252 s each on 16 vCPUs (AMD EPYC, Intel Xeon)."]}